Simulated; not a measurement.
{"formula": "BaMg2RhGa", "space_group": "P4/mmm", "property": "relaxed structure and formation energy", "method": {"name": "r²SCAN", "program": "dft", "known_error": "On alloys and other crystals with few anions or none in our tests, it missed measured formation enthalpies by 0.05 eV per atom and volumes by 1.5% on average. Its competing phases and elements may have used any of our builds. Put on one zero, their energies agreed within 0.13 meV per atom in nine of ten, but about one magnetic run in fifty ended in another state."}, "notes": ["A learned potential took the relaxation's first steps, and DFT finished it. No distortion of lower symmetry was looked for, except any that an order of spins or orbitals brings, so the crystal may be unstable against one.", "The hull is built from a list of measured and predicted phases of these elements, in the same method. Most of those were relaxed by a learned potential and then loosely by DFT, which in a few left the potential's cell as it was.", "In our tests the cohesive energies of 22 transition metals missed by 0.4 eV per atom on average, and a compound carries its elements' errors in proportion.", "The states at the Fermi level are averaged over about 0.1 eV.", "The formation energy is relative to bcc Ba, hcp Mg, fcc Rh and α-Ga.", "Our list of phases has no other structure of this formula, so none was compared."], "caution": "Some of these results are doubtful; see the notes after them.", "values": {"formation_energy_eV_per_atom": -0.442, "energy_above_hull_meV_per_atom": 12, "cohesive_energy_eV_per_atom": 3.19, "band_gap_eV": 0.0, "states_at_fermi_level_per_eV_per_atom": 0.38, "unenhanced_sommerfeld_coefficient_mJ_per_K2_per_mol_of_atoms": 0.89, "density_g_per_cm3": 4.77, "volume_Å3_per_atom": 24.98, "magnetic_order": "ferromagnetic", "kind_of_order_is_decided_in_this_method": false, "net_moment_μB_per_formula_unit": 0.37, "dimensions_of_bonding": 3, "is_polar": false, "nearest_neighbours_Å": {"Rh–Ga": 2.43, "Mg–Rh": 2.53, "Ba–Mg": 3.51}, "neighbours": {"Ba": "8 Mg at 3.51 Å and 4 Ga at 3.58 Å [cuboctahedron]", "Mg": "2 Rh at 2.53 Å (180° apart), 4 Ba at 3.51 Å and 4 Ga at 3.51 Å", "Rh": "2 Ga at 2.43 Å and 4 Mg at 2.53 Å", "Ga": "2 Rh at 2.43 Å (180° apart), 8 Mg at 3.51 Å and 4 Ba at 3.58 Å"}, "shortest_distances_of_other_pairs_Å": {"Mg–Mg": 3.58}, "lowest_mixture_of_other_formulas": [{"formula": "Mg2Rh", "space_group": "I4/mmm", "share_of_atoms": 0.467, "formation_energy_eV_per_atom": -0.429, "structure_is_from": "the Materials Project"}, {"formula": "Ba8Ga7", "space_group": "P2_13", "share_of_atoms": 0.333, "formation_energy_eV_per_atom": -0.468, "structure_is_from": "the Materials Project"}, {"formula": "Mg3Rh2Ga", "space_group": "Fd-3m", "share_of_atoms": 0.133, "formation_energy_eV_per_atom": -0.551, "structure_is_by_analogy": true}, {"formula": "BaMgGa", "space_group": "P4/nmm", "share_of_atoms": 0.067, "formation_energy_eV_per_atom": -0.372, "structure_is_from": "OQMD"}], "energy_above_that_mixture_meV_per_atom": 12}, "structure": {"cell": {"a": 5.066, "c": 4.868}, "sites": [["Ba", "1a", 0, 0, 0], ["Mg", "2e", 0, 0.5, 0.5], ["Rh", "1d", 0.5, 0.5, 0.5], ["Ga", "1c", 0.5, 0.5, 0]], "relaxed_in": "r²SCAN", "before_relaxation": {"source": "a calculated one from the Alexandria database", "space_group": "P4/mmm", "cell": {"a": 5.093, "c": 4.911}, "sites": [["Ba", "1a", 0, 0, 0], ["Mg", "2e", 0, 0.5, 0.5], ["Rh", "1d", 0.5, 0.5, 0.5], ["Ga", "1c", 0.5, 0.5, 0]]}}, "notes_on_the_results": {"notes": ["The magnetic order is undecided, since a rougher run with opposed spins, which are slight within the atomic spheres, ended near or below parallel spins and wasn't followed up. DFT often gives a metal weak moments that the real one lacks, so this one's may not be real."]}, "run_times": {"relaxation_and_ground_state": ["The learned potential PET-MAD, first guess at the structure, which DFT may not use (5 atoms): 14 s on 4 vCPUs (Intel Xeon).", "r²SCAN single point, 11 runs: from 6 s (5 atoms, 5×5×5 k-mesh, spin-polarised) to 35 s (10 atoms, 128 k-points, spin-polarised, light settings) on 4 vCPUs (AMD EPYC), summing to 2.8 min.", "r²SCAN relaxation (5 atoms, 288 k-points, spin-polarised, 3 steps): 14 s on 4 vCPUs (AMD EPYC).", "r²SCAN single point with band energies (5 atoms, 686 k-points, bands at 183 k-points, spin-polarised): 14 s on 16 vCPUs (AMD EPYC).", "Together these used 17 vCPU-minutes."]}}